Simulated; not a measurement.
{"formula": "BaTaVO6", "space_group": "P3", "property": "band gap", "method": {"name": "HSE06, without phonons or spin–orbit coupling, but for the values that name the coupling", "program": "dft"}, "notes": ["HSE06's band edges were sought on its k-mesh, at points where the ground state's bands lie at or near their edges, and where its own levels pointed to a narrower gap. So a place that symmetry doesn't fix is usually taken from those bands, and is only rough.", "The change that spin–orbit coupling makes to the gap is from HSE06 made self-consistent with it.", "Coordinates of k are in the reciprocal axes of the conventional cell."], "values": {"band_gap_eV": 4.09, "gap_type": "indirect, but nearly direct", "valence_top_at": "Γ", "conduction_bottom_at": "near k = (0.67, −0.33, 0.13)", "least_direct_gap_eV": 4.11, "least_direct_gap_at": "Γ", "band_gap_with_spin_orbit_eV": 4.06, "least_direct_gap_with_spin_orbit_eV": 4.09}, "structure": {"cell": {"a": 5.196, "c": 5.696}, "sites": [["Ba", "1a", 0, 0, 0], ["Ta", "1b", "1/3", "2/3", 0.4582], ["V", "1c", "2/3", "1/3", 0.5405], ["O", "3d", 0.398, 0.0158, 0.3049], ["O", "3d", 0.4083, 0.3977, 0.6917]], "relaxed_in": "r²SCAN", "starting_structure": "a calculated one from the Alexandria database"}, "ground_state": {"method": "r²SCAN", "program": "dft", "energy_above_hull_meV_per_atom": 78, "band_gap_eV": 2.91, "band_gap_with_spin_orbit_eV": 2.9, "magnetic_order": "none"}, "notes_on_the_results": {"on_the_method": {"known_error": "In our tests on 35 oxides of early transition metals to which it gave over 4 eV, HSE06's gap was always wider than the measured one, mostly an edge of absorption, by 1.0 eV on average."}}, "run_times": {"this_property": ["HSE06 single point with band energies, 2 runs (9 atoms): 12 s (36 k-points, bands at 1 k-point) and 24 s (81 k-points, bands at 6 k-points) on 16 vCPUs (AMD EPYC).", "HSE06+SOC single point with band energies (9 atoms, 36 k-points, bands at 1 k-point): 78 s on 16 vCPUs (AMD EPYC).", "Together these used 30 vCPU-minutes."]}}